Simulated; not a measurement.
{"step": "MoN* → Mo* + N*", "face": "β-Mo₂N(001)", "about": "Part of a network of reactions for the thermal atomic layer deposition of Mo2N on itself. The slab was cut from the crystal at rev-vdW-DF2's lattice (a = 4.244, c = 7.987 Å), and is 10.3 Å thick, with its lowest 67% of atoms held and Mo and N outermost. In rev-vdW-DF2 it had the lowest surface energy of 12 endings with the film's own formula, of 8 low-index faces that aren't polar, each in its smallest cell. In rev-vdW-DF2's tests of this slab with Cl, CO and an adatom, a finer k-mesh than the energies' moved an energy of adsorption by up to 0.03 eV (1.3%), a wider cell (where the site was the same) by 0.01 eV (0.4%), and more held layers by 0.01 eV (0.6%), where the percentages are of those energies' mean size. In rev-vdW-DF2 3.5% of the bulk crystal's phonon modes are imaginary, down to 125i cm⁻¹, so it may distort, though this slab didn't. By that functional's static energies this ending would take up more N wherever the film is stable, so a lone fragment here binds to a face that would probably be partly covered. Vibrations are taken on a rigid slab, so by the reduced mass the stretch of a bond to one of its N, other than H's, can be a quarter or more too low. The film is taken to be this form of the crystal, though it may grow in another, or be amorphous.", "method": "Plane-wave PAW DFT in our DFT code. rev-vdW-DF2 made the structures and vibrations, from starts that learned potentials proposed, and r²SCAN+rVV10, optB88-vdW and RPBE are single points on those structures. optB88-vdW is close kin to rev-vdW-DF2, so their agreement shows little, and RPBE has no dispersion, so it binds large fragments too weakly. A star marks what is adsorbed. Each fragment is alone in its cell on a clean face, where a film that grows is crowded and rough. Energies are electronic, with no zero-point energy unless they say so. The slab is Mo72N36, with its lowest 72 atoms held, in a cell of 1.08 nm² by 25 Å, with a dipole correction. Its k-mesh is 2×2 shifted for structures and 3×3 shifted for energies, which are extrapolated from a Gaussian smearing of 0.2 eV. Each energy had a search for lower electronic states. rev-vdW-DF2's also tested for a magnet, and the other methods have spin only where it found one. Wavenumbers are with the slab held still, so by the reduced mass the stretch of a bond to one of its atoms is too low, by up to about half where that atom is much the lighter. Reactants and products are each at their lowest found, and apart, from runs that aren't among those timed here. Atoms count as bonded within 1.22 times the sum of their covalent radii plus 0.1 Å, and hollows of different stacking aren't told apart.", "search": "The learned potential PET-MAD began 18 scans and 40 guesses with the bonds half made, and refined the lowest, which it also tried at 24 other places. Another learned potential climbed from 32 copies of the lowest tops. DFT tried 3 of the lowest paths, and a lower one may exist. Moves between sites and conformers are taken to be faster than the step. One calculator jumped between all these structures, which is the likely cause of any warning on its trajectory's energy.", "known_errors": ["Against 15 barriers of small molecules on Ru, Rh, Ir and NiAl, derived from measurements (three are those of functionals that match molecular beams, one of them RPBE), the mean absolute error was 0.41 eV (46% of the mean size) in rev-vdW-DF2, 0.50 (55%) in r²SCAN+rVV10, 0.35 (39%) in optB88-vdW and 0.16 (18%) in RPBE. On average rev-vdW-DF2 put the 7 from the gas 0.56 eV (77%) too low, the 5 splittings on the surface 0.29 eV (31%) too low and the 3 recombinations 0.28 eV (22%) too high. In rev-vdW-DF2, 29 differences between them of over 0.2 eV (0.87 on average) were 58% off, and 86% had the right sign. So rev-vdW-DF2 missed our pass mark (0.2 eV and 25%, with differences under 50% off and 85% right in sign). RPBE met it. Trends between faces are barely tested. No measured case had a halogen, a precursor or a large ligand, or was on Mo or a silicide.", "In all 26 whole reactions that were checked against tabulated enthalpies (of metal halides, carbonyls and RuO₄), all four methods put the way from the gaseous precursor to the film too far uphill, by a mean 1.6 to 1.9 eV a molecule (47% to 57% of the mean size). Their spread doesn't show this error, and how it's shared among the steps is unknown.", "A random 162 steps were searched again on PET-MAD alone, about three times as hard and from another seed. In rev-vdW-DF2 its top was over 0.1 eV lower (about 14% of a typical barrier) in 24, and that much higher in 11. Only 10 of the lower ones were converged saddles that lead to the products, and those were at most 0.5 eV lower.", "As a test of the program alone, VASP made r²SCAN+rVV10 single points on the same structures for 1099 steps of smaller fragments without spin. Its barriers differed from our DFT code's by a mean 0.004 eV (0.6% of their mean size), and by at most 0.03."], "outcome": "The top is a saddle that was converged on DFT's forces, with a negative curvature along its mode. DFT relaxations from its two sides gave the structures before and after it. Those could stop at 0.05 eV/Å, so either may be a shelf and no true minimum.", "top_above_the_reactants_eV": {"rev-vdW-DF2": 1.04, "r²SCAN+rVV10": 1.03, "optB88-vdW": 1.06, "RPBE": 1.15, "range": "0.12 eV, 11% of their mean size (0.03 eV without RPBE)"}, "reaction_energy_eV": {"rev-vdW-DF2": 0.24, "r²SCAN+rVV10": 0.42, "optB88-vdW": 0.26, "RPBE": 0.34, "range": "0.18 eV, 57% of their mean size (0.18 eV without RPBE)", "signs": "agree"}, "rates": {"about": "By transition-state theory, at kT/h over the highest in free energy of the top and the two sides, with no tunnelling, diffusion or count of equivalent paths. Where two fragments meet, a constant is per site, and is to be multiplied by both coverages. The adsorbate's atoms vibrate harmonically on a rigid slab, with imaginary modes and those under 50 cm⁻¹ raised to that, which understates the entropy of what is loosely bound.", "°C": [200, 300, 400], "forward": {"rev-vdW-DF2_zero_point_change_to_the_top_eV": -0.02, "rev-vdW-DF2_prefactor_over_the_top_at_300_°C_per_s": "3.2e+12", "log10_rate_constant_per_s": {"rev-vdW-DF2": [1.6, 3.5, 4.9], "r²SCAN+rVV10": [1.8, 3.7, 5.0], "optB88-vdW": [1.4, 3.4, 4.8], "RPBE": [0.5, 2.6, 4.1], "range": [1.3, 1.1, 0.9], "range_without_RPBE": [0.4, 0.3, 0.2]}}, "backward": {"rev-vdW-DF2_zero_point_change_to_the_top_eV": 0.01, "rev-vdW-DF2_prefactor_over_the_top_at_300_°C_per_s": "8.5e+11", "log10_rate_constant_per_s": {"rev-vdW-DF2": [3.3, 4.8, 5.8], "r²SCAN+rVV10": [5.4, 6.5, 7.3], "optB88-vdW": [3.4, 4.9, 5.9], "RPBE": [3.2, 4.8, 5.8], "range": [2.2, 1.7, 1.5], "range_without_RPBE": [2.1, 1.7, 1.5]}}}, "in_rev-vdW-DF2": {"apart": {"MoN*": "Mo to 4 Mo; N to 2 Mo", "Mo*": "Mo to 5 Mo", "N*": "N to 4 Mo"}, "along_the_path": {"before": {"eV_against_the_top_on_the_structures_mesh": -1.04, "parting_Mo1–N2_Å": 1.82, "bonded": "Mo to 4 Mo; N to 2 Mo"}, "top": {"eV_against_the_top_on_the_structures_mesh": 0.0, "parting_Mo1–N2_Å": 2.76, "bonded": "Mo to 3 Mo and 1 N; N to 3 Mo"}, "after": {"eV_against_the_top_on_the_structures_mesh": -0.03, "parting_Mo1–N2_Å": 3.04, "bonded": "Mo to 3 Mo and 1 N; N to 3 Mo"}}, "at_the_top": {"bonds_to_the_slab_Å": {"Mo1–N(s)": [1.97], "Mo1–Mo(s)": [2.24, 2.61, 3.0], "N2–Mo(s)": [1.95, 2.13, 2.21]}, "bader_charge_e": -0.79, "bader_charges_e": {"Mo1": 0.39, "N2": -1.18}, "work_function_eV": {"clean": 4.15, "with_it": 3.95}, "d_band_centre_of_the_bonded_atoms_when_clean_eV": -0.31, "largest_move_of_a_slab_atom_Å": 0.34, "wavenumbers_cm-1": "28 162 264 270 354 472", "structure_Å": "Mo1 0.00 0.00 1.43; N2 2.55 0.84 0.82; Mo(s) 0.81 -1.11 -0.35; N(s) -1.00 0.75 -0.09; Mo(s) -2.30 -0.98 -0.22; Mo(s) 0.94 1.86 -0.15; Mo(s) 3.72 1.98 -0.25; Mo(s) 3.61 -0.79 -0.24"}}, "doubts": ["Some of these results are doubtful; see the notes after them."], "notes_on_the_results": {"doubts": ["On a rigid slab the saddle has no imaginary mode, so its lowest one is left out of the rates."]}, "run_times": ["a search for a fragment's poses with the learned potential PET-MAD (110 atoms): 201 s on 16 vCPUs (AMD EPYC).", "a search for a step's saddles with the learned potential PET-MAD (110 atoms): 887 s on 16 vCPUs (AMD EPYC).", "rev-vdW-DF2 search for a saddle and its ends in our DFT code, with the learned potential PET-MAD choosing the steps, 2 runs (110 atoms): 1,262 to 1,296 s each on 16 vCPUs (Intel Xeon).", "rev-vdW-DF2 relaxation of a slab in our DFT code (108 atoms): 56 s on 16 vCPUs (AMD EPYC).", "rev-vdW-DF2 single point on a slab in our DFT code, with a search for lower electronic states, 3 runs (108 to 110 atoms): 35 to 478 s each on 16 vCPUs (AMD EPYC, Intel Xeon).", "r²SCAN+rVV10 single point on a slab in our DFT code, with a search for lower electronic states, 2 runs (108 to 110 atoms): 237 to 332 s each on 16 vCPUs (AMD EPYC, Intel Xeon).", "optB88-vdW single point on a slab in our DFT code, with a search for lower electronic states, 2 runs (108 to 110 atoms): 78 to 247 s each on 16 vCPUs (AMD EPYC, Intel Xeon).", "RPBE single point on a slab in our DFT code, with a search for lower electronic states, 2 runs (108 to 110 atoms): 108 to 180 s each on 16 vCPUs (Intel Xeon).", "searches for saddles and their ends with a learned potential, and not DFT (110 atoms): 29 s on one shared H100.", "rev-vdW-DF2 force constants of an adsorbate by finite differences in our DFT code (110 atoms): 301 s on 16 vCPUs (Intel Xeon)."]}